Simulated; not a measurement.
{"formula": "La2AgSi2", "space_group": "P4/mbm", "property": "Bader charges", "method": {"name": "r²SCAN, with Bader's analysis of the density", "program": "our DFT code", "known_error": "In our tests on over 100 crystals, our DFT code's and VASP's mean charges of an element differed by 0.01 e in the median, and by about 0.3 e at most, in perchlorates, where our DFT code's match a calculation with all the electrons."}, "notes": ["A Bader charge is not an oxidation state: in a salt it's usually smaller, and in an alloy it also counts how the atoms share the space.", "Our own script averages the atoms' charges, and gives any maximum of the density on a bond between two like atoms of a non-metal or metalloid to those atoms.", "Electrons between the atoms, as in an electride, count as an atom's unless the density has a maximum there."], "structure": {"cell": {"a": 7.38, "c": 4.512}, "sites": [["La", "4g", 0.1791, 0.6791, 0], ["Ag", "2b", 0, 0, 0.5], ["Si", "4h", 0.3853, 0.8853, 0.5]], "relaxed_in": "r²SCAN", "starting_structure": "a calculated one from the Alexandria database"}, "values": {"mean_charges_e": {"La": 1.39, "Ag": -0.6, "Si": -1.09}, "mean_basin_volumes_Å3": {"La": 23.5, "Ag": 26.7, "Si": 24.6}}, "ground_state": {"method": "r²SCAN", "program": "our DFT code", "energy_above_hull_meV_per_atom": 79, "magnetic_order": "none"}, "notes_on_the_results": {"notes": ["The remaining notes are on the crystal's structure and ground state.", "Another structure of this formula, one from Alexandria in space group C2/m, lies 52 meV per atom below the crystal."]}, "run_times": {"this_property": ["Our DFT code, r²SCAN single point with Bader charges (10 atoms, 350 k-points): 21 s on 4 vCPUs (AMD EPYC)."]}}